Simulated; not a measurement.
{"formula": "CeNbO4", "space_group": "C2/c", "property": "lattice thermal conductivity", "of": {"temperature_K": 600}, "method": {"name": "the phonons' Boltzmann equation with three-phonon, four-phonon and isotope scattering but none by spins, and wave-like tunnelling between branches, on forces from r²SCAN+U", "program": "The DFT code, phono3py 4.13 and FourPhonon 1.3, with our own scripts for the force constants"}, "notes": ["The conductivity is a mean over directions, for the perfect lattice as it is at 0 K, whether or not that survives to this temperature.", "The force constants were fitted to the forces in 118 randomly displaced supercells, with Born charges found by perturbation theory with PBEsol+U, on the crystal as relaxed in that, with a U of 4 eV on Ce.", "The forces are those of the ferromagnetic state that was calculated, at 0 K. Heat that the spins carry is left out, and so is their scattering of phonons. That scattering would lower the lattice's part, above all where the spins are disordered. In our test at 300 K, MnF₂, MnO and MnTe, and NiO and Fe₂O₃ with a U, came out at 0.7 to 1.4 times their measured conductivities, but Cr₂O₃ at 3.4 times.", "The strongest bonds set the cubic forces' share, which says little of a loosely held atom.", "The carriers' medians are weighted by the heat that each mode carries, and that of the free path needn't be the product of the other two. These medians follow whichever modes still carry the heat, so more scattering can raise them.", "Branches are counted from the lowest at each wavevector.", "The phonons' mesh has 770 wavevectors, and a listed mode's share of the heat is that of all its equivalent wavevectors together. The modes nearest Γ also stand for the longer waves that the mesh misses, so their shares, and those of the lowest frequencies, depend on the mesh. The four-phonon rates are sampled at random, so the lifetime and share of a mode that is scattered mostly that way can be far off.", "Tunnelling between branches is in the conductivity, and is left out of the shares of the heat and of the medians.", "An element's sites are numbered in the order in which the structure lists them.", "The heat capacity and the diffusivity too are the vibrations' alone.", "Wavevectors q are in the reciprocal axes of the conventional cell.", "The remaining notes are on the crystal's structure and ground state.", "In our tests on UO₂, CeO₂ and CeF₃, the gap in r²SCAN+U was about 1 to 3 eV too narrow (against the measured gaps in Chen and Kaltsoyannis, J. Phys. Chem. C 126, 11426, 2022; Lukens et al., Chemical Science, 2023; and Itoh et al., Journal of Luminescence, 2009).", "r²SCAN+U can choose the wrong magnetic order, or give one to a crystal that really has none."], "caution": "Some of these results are doubtful; see the notes after them.", "structure": {"cell": {"a": 7.322, "b": 11.452, "c": 5.206, "beta": 131.24}, "sites": [["Ce", "4e", 0, 0.1292, 0.25], ["Nb", "4e", 0, 0.6055, 0.25], ["O", "8f", 0.1519, 0.2946, 0.6617], ["O", "8f", 0.2388, 0.4666, 0.1856]], "relaxed_in": "r²SCAN+U (U = 1 eV on Ce)", "starting_structure": "a measured one from the Crystallography Open Database"}, "values": {"conductivity_W_per_m_K": 1.8, "conductivity_by_axis_W_per_m_K": {"a": 1.9, "b": 1.6, "c": 2.0}, "isotopically_pure_conductivity_W_per_m_K": 1.8, "conductivity_in_100_nm_grains_W_per_m_K": 1.7, "conductivity_by_axis_within_one_100_nm_grain_W_per_m_K": {"a": 1.7, "b": 1.5, "c": 1.9}, "frequency_below_which_heat_is_carried_in_100_nm_grains_cm-1": {"50%": 84, "90%": 432}, "percent_of_heat_by_the_lowest_three_branches_in_100_nm_grains": 55, "lattice_thermal_diffusivity_mm2_per_s": 0.64, "isochoric_heat_capacity_MJ_per_m3_K": 2.82, "heat_carriers": {"median_free_path_nm": 2.8, "median_speed_km_per_s": 2.7, "median_lifetime_ps": 1.1, "percent_of_heat_capacity_that_carries_half_the_heat": 1.7}, "frequency_below_which_heat_is_carried_cm-1": {"50%": 72, "90%": 415}, "percent_of_heat_by_frequency_cm-1": {"0 to 100": 59, "100 to 200": 16, "200 to 300": 6, "300 to 400": 8, "400 to 500": 3, "500 to 600": 1, "600 to 700": 4, "over 700": 3}, "percent_of_heat_by_branch": {"1": 13, "2": 26, "3": 20, "4": 3, "5": 2, "6": 2, "7 to 36": 34}, "modes_that_carry_the_most_heat": [{"branch": 3, "at": "q = (0, 0, 1/11)", "equivalent_wavevectors": 2, "frequency_cm-1": 48, "speed_km_per_s": 5.9, "lifetime_ps": 6.4, "percent_of_heat": 2.6}, {"branch": 3, "at": "q = (0, 1/5, 0)", "equivalent_wavevectors": 2, "frequency_cm-1": 32, "speed_km_per_s": 5.4, "lifetime_ps": 10, "percent_of_heat": 2.5}, {"branch": 2, "at": "q = (1/7, 0, −1/11)", "equivalent_wavevectors": 2, "frequency_cm-1": 24, "speed_km_per_s": 3.8, "lifetime_ps": 16, "percent_of_heat": 2.4}, {"branch": 3, "at": "q = (1/7, 0, 0)", "equivalent_wavevectors": 2, "frequency_cm-1": 54, "speed_km_per_s": 6.1, "lifetime_ps": 5.2, "percent_of_heat": 2.1}, {"branch": 3, "at": "q = (0, 1/5, 1/11)", "equivalent_wavevectors": 4, "frequency_cm-1": 56, "speed_km_per_s": 5.5, "lifetime_ps": 3.8, "percent_of_heat": 2.1}, {"branch": 3, "at": "q = (1/7, 1/5, 0)", "equivalent_wavevectors": 4, "frequency_cm-1": 60, "speed_km_per_s": 5.6, "lifetime_ps": 3.4, "percent_of_heat": 1.9}, {"branch": 2, "at": "q = (1/7, 1/5, −1/11)", "equivalent_wavevectors": 4, "frequency_cm-1": 29, "speed_km_per_s": 3.3, "lifetime_ps": 9.9, "percent_of_heat": 1.8}, {"branch": 1, "at": "q = (0, 0, 1/11)", "equivalent_wavevectors": 2, "frequency_cm-1": 20, "speed_km_per_s": 4.3, "lifetime_ps": 7.5, "percent_of_heat": 1.6}], "heat_capacity_weighted_anharmonic_linewidth_percent_of_frequency": 7.4, "cubic_forces_at_classical_thermal_displacements_percent_of_harmonic": 21, "four_phonon_percent_of_heat_carrying_phonons_scattering": 25, "tunnelling_percent_of_conductivity": 35}, "ground_state": {"method": "r²SCAN+U", "program": "dft", "energy_above_hull_meV_per_atom": 0, "magnetic_order": "ferromagnetic", "kind_of_order_is_decided_in_this_method": false}, "notes_on_the_results": {"notes": ["The conductivity would be 24% higher without four-phonon scattering, and 1% lower in the relaxation-time approximation.", "Our own correction for the longest sound waves, which phono3py's mesh samples poorly, gives 8% of the conductivity.", "The grains' walls are taken to scatter every phonon. The conductivity in grains includes 0.63 W/(m K) of tunnelling, which was calculated again with the walls' scattering added to the modes' widths. The values by axis within one grain include tunnelling.", "Tunnelling isn't calculated again for the mean values without four-phonon scattering and with one isotope of each element, but is held at 0.63 W/(m K).", "By the fitted force constants, the lowest optical mode at Γ is 102 cm⁻¹, with 84% of its kinetic energy on O (73% on O2 and 11% on O1); and the lowest mode of the waves that double the cell, at q = (1/2, 1/2, 0), is 54 cm⁻¹, with 47% of its kinetic energy on Ce, 28% on Nb and 24% on O (18% on O2). A mode can be low because its atoms are heavy, so these shares needn't show which atom is held most loosely.", "At 600 K its phonons are strongly damped. Heat then also shifts their frequencies, which is left out, and can change the value by a third or more.", "A separate calculation of its harmonic spectrum, by frozen waves, found no imaginary mode at its own wavevectors.", "The remaining notes are on the crystal's structure and ground state.", "The magnetic order is undecided, since the lowest states are too close to rank with confidence.", "The gap depends on the order: in r²SCAN+U and on the same k-points, another state, with opposed spins and no net moment, has a gap that is 0.08 eV wider."], "on_the_method": {"known_error": "In our test of r²SCAN near 300 K on 7 crystals with such strongly damped phonons, it was typically a factor of 1.4 from the measured value, and mostly too low. None of those was a metal or a magnet, or held hydrogen."}}, "run_times": {"this_property": ["Drawing of randomly displaced supercells: 2 s on 4 vCPUs (AMD EPYC).", "r²SCAN+U single point, 118 runs (spin-polarised): from 3.5 min (36 atoms, 12 k-points) to 52 min (60 atoms, 12 k-points) on 16 vCPUs (AMD EPYC), summing to 38 h.", "r²SCAN+U single point, 4 runs (60 atoms, spin-polarised): from 28 min (24 k-points) to 36 min (16 k-points) on 32 vCPUs (AMD EPYC), summing to 2.1 h.", "r²SCAN+U single point, with its SCF unconverged, 4 runs (60 atoms, spin-polarised): from 13 min to 17 min (both of those: 16 k-points) on 16 vCPUs (AMD EPYC), summing to 64 min.", "PBEsol+U single point, 5 runs (12 atoms, spin-polarised): from 13 s (32 k-points, light settings) to 71 s (224 k-points) on 4 vCPUs (AMD EPYC), summing to 2.5 min.", "PBEsol+U search for the lowest filling of the orbitals, 2 runs (12 atoms, 16 k-points, spin-polarised, light settings): 10 to 21 s each on 4 vCPUs (AMD EPYC).", "PBEsol+U relaxation (12 atoms, 60 k-points, spin-polarised, 9 steps): 46 s on 16 vCPUs (AMD EPYC).", "PBEsol+U single point with band energies (12 atoms, 224 k-points, bands at 110 k-points, spin-polarised): 22 s on 16 vCPUs (AMD EPYC).", "PBEsol+U single point with band energies (12 atoms, 224 k-points, bands at 10 k-points, spin-polarised): 59 s on 4 vCPUs (AMD EPYC).", "PBEsol+U DFPT permittivity and Born charges with their ground state (12 atoms, 90 k-points, 144-point k-mesh for the field's response in a reduced basis, 400-point k-mesh for the sum of the electric susceptibility, spin-polarised): 3.6 min on 16 vCPUs (AMD EPYC).", "phono3py and FourPhonon, phonon Boltzmann transport with three-phonon scattering and randomly sampled four-phonon processes, after a fit of force constants to given forces (12 atoms, 770 three-phonon q-points): 5.3 min on 16 vCPUs (AMD EPYC).", "Together these used 698 vCPU-hours."]}}